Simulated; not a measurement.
{"formula": "CdSnP2", "space_group": "I-42d", "property": "the band gap in LAK, TASK, mTASK or HLE17, semilocal stand-ins for a hybrid", "method": {"name": "a meta-GGA made for gaps, starting from the crystal as relaxed in r²SCAN+rVV10", "program": "VASP 6.6.1", "settings": {"functional": "TASK"}, "run_in": "TASK", "in_general": "Each meta-GGA is self-consistent on the ground state's structure and magnetic order, without spin–orbit coupling. In our tests against measured gaps, mean errors for s–p semiconductors and wide-gap insulators were: TASK +0.1 and −0.5 eV, mTASK +0.4 and +0.5, LAK −0.2 and −2.4, HLE17 −0.3 and −1.7, and r²SCAN −0.6 and −2.5. All were low for oxides with empty d shells, and TASK averaged −0.7 in oxides and fluorides. VASP gives the levels, and our own scripts find the band edges. Any check in GPAW calls Libxc through a wrapper of our own for LAK and HLE17, and makes some of its PAW files afresh."}, "structure": {"cell": {"a": 5.911, "c": 11.551}, "sites": [["Cd", "4a", 0, 0, 0], ["Sn", "4b", 0, 0, 0.5], ["P", "8d", 0.2571, 0.25, 0.125]], "relaxed_in": "r²SCAN+rVV10", "starting_structure": "a calculated one from the Materials Project"}, "values": {"band_gap_in_TASK_in_eV": 1.43, "excess_of_the_least_direct_gap_over_the_band_gap_in_TASK_in_eV": 0}, "notes_on_the_results": {"notes": ["Band gap in TASK, by VASP, on the structure that r²SCAN+rVV10 gave: 1.43 eV, direct, at Γ.", "Band gap in r²SCAN+rVV10 itself, by our DFT code in the ground state: 0.81 eV, direct, at Γ."]}, "run_times": {"this_calculation": ["VASP, TASK ground state and band-edge search (8 atoms, 5×5×5 k-mesh): 2.5 min on 16 vCPUs (Intel Xeon)."]}}